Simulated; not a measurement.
{"formula": "IrPt2Au", "space_group": "R-3m", "property": "Mössbauer parameters", "of": {"nucleus": "197Au"}, "method": {"name": "r²SCAN", "program": "dft", "known_error": "Those of linear gold(I) were 11 to 38% too small, and those of square-planar gold(III) up to 1.9 mm/s off, most of all where the measured one is near zero."}, "notes": ["Spin–orbit coupling is left out, which can move the gradients at and beside Ir, Pt and Au. In our tests it moved some heavy elements' by next to nothing, and Bi's in Bi₂Se₃ by over half."], "structure": {"cell": {"a": 2.793, "c": 27.58}, "sites": [["Ir", "3a", 0, 0, 0], ["Pt", "6c", 0, 0, 0.2539], ["Au", "3b", 0, 0, 0.5]], "relaxed_in": "r²SCAN", "starting_structure": "a calculated one from the Alexandria database"}, "values": {"sites": {"Au": {"isomer_shift_mm_per_s": null, "quadrupole_splitting_mm_per_s": 0.04, "Vzz_1e21_V_per_m2": 0.42, "asymmetry": 0, "Vzz_axis": "along c"}}}, "ground_state": {"method": "r²SCAN", "program": "dft", "energy_above_hull_meV_per_atom": 84, "magnetic_order": "none"}, "notes_on_the_results": {"notes": ["The parameters are for atoms at rest. Velocities are for the γ ray of 77.3 keV. The splitting has the sign of eQVzz, for the ground level's tabulated quadrupole moment Q of +547 mb (Stone, IAEA, INDC(NDS)-0833, 2021).", "At Au the isomer shift comes out as −0.49 mm/s.", "By Löwdin's projections in the DFT code, Au's d orbitals hold 9.72 electrons, and dxy + dx²−y² − (dxz + dyz)/2 − dz² is +0.02, with z along the axis of Vzz. These counts move charge from anions to cations, so they compare only between sites with like neighbours, and to about 0.03 electron. A positive imbalance makes Vzz more positive, but uneven p orbitals, which aren't counted, often outweigh it.", "The isomer shift is against a source in Pt, from the density at the nucleus by a straight line that is fitted to the measured shifts of 12 sites. It misses those by nearly a fifth of their range, so the shift isn't given as a value."]}, "run_times": {"this_property": ["r²SCAN single point with electric field gradients (4 atoms, 16,000 k-points): 62 s on 4 vCPUs (Intel Xeon).", "r²SCAN single point with electric field gradients on a coarser k-mesh as a check (4 atoms, 6,912 k-points): 71 s on 4 vCPUs (Intel Xeon).", "r²SCAN single point (4 atoms, 3,456 k-points): 18 s on 4 vCPUs (AMD EPYC).", "Together these used 10 vCPU-minutes."]}}